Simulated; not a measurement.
{"material": "amorphous SiO₂/largely crystalline HfO₂ with an oxide layer of 50% Ge and 50% Ho", "family": "dipole layers between amorphous silica and largely crystalline hafnia", "design": {"dopant": "Ho", "codopant": "Ge", "share": 50}, "added_cations_1e14_per_cm2": {"Ge": 3.63, "Ho": 3.63}, "method": "Learned potentials made this structure. NEP89 quenched the two films, and PET-MAD relaxed them, and then, with every mass set to 25 u, melted the middle of the stack at 5000 K, held it at 3200 K for 4.5 ps, cooled it to 1400 K in 9 ps and then to 100 K, and relaxed it. r²SCAN in our DFT code at 500 eV (PAW, Γ point, dipole correction) then relaxed it for up to 12 steps, towards 0.12 eV/Å. Atoms tagged 0 stayed where the potentials put them, and those tagged 2 moved as one body. The undoped stacks' and crystalline oxides' values were calculated beforehand in our DFT code, with the same PAW files. A threshold shift is the vacuum step of a blank, which is the same stack with a layer of HfO₂, less this stack's. The learned potential is poor for open 4f shells, so it melted Y in place of Ho, and only the DFT relaxation tells the two apart. There Ho is trivalent, with its 4f electrons held in the core, so their levels are left out of the gap.", "check_against_measurements": {"summary": "This method missed its check against measured shifts twice. At first, against the stack with no layer, only three of La, Al, Y, Mg and Sc had the right sign, where four were asked. The blank was brought in after that, and Ti, Ta, Sr and three lanthanides were tried, the last with Y standing in for them in the melt. Differences between layers were then 0.32 V off (root mean square), where 0.25 was allowed and predicting no change gives 0.44. Against the blank, ten of the 11 shifts were too negative, and two of the three measured as positive weren't reproduced. The most negative shift was about twice the largest reported for it, and for the four new elements with negative measured shifts, differences were no better than predicting none. So the check supports a large change's direction, and not its size. Most measured doses are unknown, and two values are inferred from abstracts. The other elements, and the gap, thickness and energy, are unchecked.", "properties": {"threshold shift": {"bar": "missed, with differences between layers 0.32 V off, where 0.25 was allowed and predicting no change gives 0.44, and two of three measured positive shifts not reproduced", "least_change_taken_as_resolved": "0.75 V"}}}, "limits": "There is no silicon channel, gate metal or fixed charge, and the layer was put at the interface by hand. The potentials have no explicit long-range electrostatics. PET-MAD's energies favour large dipoles more than r²SCAN's do, so it probably exaggerates differences between layers. The slab's free faces can set its gap. The melt's height is fixed by an assumed volume for each oxide, which the added thickness mostly repeats.", "caution": "Some of these results are doubtful; see the notes after them.", "zero_of_the_shifts": "The blank only adds HfO₂ to HfO₂, which should shift nothing, yet its vacuum step lies 0.26 ± 0.05 V from that of the stack with no layer, for an unknown cause. So the zero of these shifts is unsure by about that much, and those from the blank were mostly more negative than the measured ones. This layer's mean shift is negative from the blank and positive from the stack with no layer, so the calculation doesn't show which way it moves a threshold.", "cells": 126, "threshold_shift_V": {"mean": -0.225, "standard_error": 0.069}, "added_thickness_angstrom": {"mean": 2.601, "standard_error": 0.023}, "slab_gap_r2SCAN_plus_HSE06_opening_eV": {"mean": 4.931, "standard_error": 0.038}, "energy_per_cation_from_crystalline_oxide_eV": {"mean": 0.129, "standard_error": 0.031}, "single_cells_shifts_V": [2.3, -1.06, -0.44, 0.01, -1.32, 0.66, -0.31, -1.01, -1.15, 0.11, 0.29, 0.08, -0.24, -0.94, -0.23, -1.05, -0.97, -0.38, 1.52, -1.35, 0.16, -0.36, 0.26, -0.12, -0.38, -0.6, -0.65, -0.06, -0.17, 0.03, 1.36, -1.03, -1.29, 0.85, 0.85, -0.13, -0.52, -0.33, -1.31, -0.96, 1.24, -0.71, 0.24, -1.53, -1.01, 0.24, -0.74, 0.73, -0.57, 0.33, 0.23, -0.05, 0.72, 0.77, 1.14, -0.15, -0.63, 0.11, -0.24, -1.61, -0.18, 0.07, -0.93, 0.24, 0.04, -0.58, 0.03, 0.35, -2.09, 0.06, 0.23, 1.04, -0.12, -0.5, -1.89, -0.76, -0.62, -0.98, -1.68, 0.21, -0.14, -0.34, 0.09, 0.12, -1.63, 0.47, -1.87, -0.84, 0.23, -0.15, -0.35, -0.36, 1.1, 1.25, -0.55, -0.2, -1.43, -0.89, -1.41, -0.27, 0.83, 0.17, -0.21, -0.36, -0.47, -0.8, -0.56, 0.17, 0.08, -0.23, 0.61, 0.39, -1.12, -0.79, 0.71, -0.53, -0.55, -0.29, -0.18, 0.23, 0.97, 0.25, 0.45, -0.85, 0.45, -0.18], "report": "Means over 126 cells, each ± its standard error. Learned potentials melted, quenched and relaxed them, and r²SCAN relaxed their middles further.\nLeft out: 1 because an atom of the melt reached an outer face; 1 because the gap was under 0.2 eV.\nThreshold shift from the blank: −0.23 ± 0.07 V. Single cells scatter by 0.77 V, with quartiles of −0.73, −0.21 and +0.23 V.\nThat is a dipole of −0.08 ± 0.03 D for each added cation, counted positive where the hafnia's side is positive.\nFrom the stack with no layer, the shift would be +0.03 ± 0.07 V. The check against measurements didn't settle which zero is better. The two zeros give opposite signs here.\nFormal ionic charges on the same atoms, with no electronic screening, would give −0.45 ± 0.27 V from the blank.\nIn 4 of the cells, HSE06 at fixed atoms moves the shift by −0.01 ± 0.03 V. That isn't included.\nNo measured shift was compared for Ge.\nNo measured shift was compared for Ho.\nGe: effective coordination number 4.1, with Ge–O bonds of 1.77 Å. Of its oxygens, 28% also bind Si and 53% Hf. Its depths have a standard deviation of 1.9 Å.\nHo: effective coordination number 5.2, with Ho–O bonds of 2.24 Å. Of its oxygens, 37% also bind Si and 59% Hf. Its depths have a standard deviation of 2.0 Å.\nAgainst the stack with no layer, Si–O–Si bridges change by −1.7 ± 0.2 a cell, and oxygens on just one Si by +3.5 ± 0.4. Against the blank, whose HfO₂ itself opens about two bridges, they change by +0.3 ± 0.2 and −0.5 ± 0.4.\nThickness added to the stack with no layer: +2.60 ± 0.02 Å. The melt was held 2.61 Å taller, by an assumed 36.0 Å³ for each added cation with its oxygen, so this thickness mostly repeats an input.\nGap of the whole slab: 4.93 ± 0.04 eV, against 5.09 in the blank. It is r²SCAN's mean of 3.85 eV, plus the 1.09 eV that HSE06 adds in 4 of the cells.\nIn r²SCAN the highest filled state lies 95% on O, with 24% in the two unmelted outer layers. In r²SCAN the lowest empty state lies 51% on O, 32% on Hf, 11% on Ge, with 38% in the two unmelted outer layers. A state's shares are as our DFT code divides it among the atoms, and another division would give other shares.\nEnergy to take in a cation from GeO₂ (space group 136, relaxed in r²SCAN in VASP) and Ho₂O₃ (space group 206, relaxed in r²SCAN in VASP): +0.13 ± 0.03 eV. It includes what the fast quench leaves in the glass.\nThe learned potential is poor for open 4f shells, so it melted Y in place of Ho, and only the DFT relaxation tells the two apart. There Ho is trivalent, with its 4f electrons held in the core, so their levels are left out of the gap.\nr²SCAN's root mean square force on the melted atoms was 0.19 eV/Å before it relaxed them. The largest force left in a cell has a median of 0.09 eV/Å, and is at most 1.57.", "notes_on_the_results": {"known_limit": "Where our DFT code holds a lanthanide's 4f shell in the core, it uses pslibrary's PAW files with an added f projector. That projector was set by agreement with VASP, so a repeat in VASP isn't wholly independent. "}, "run_times": ["melt and quench of 2 cells with the learned potential PET-MAD, 64 runs (166 atoms): 2,345 to 5,804 s each on 4 vCPUs (AMD EPYC, Intel Xeon).", "r²SCAN relaxation in our DFT code, 127 runs (166 atoms): 104 to 1,293 s each on 16 vCPUs (AMD EPYC, Intel Xeon).", "HSE06 single point in our DFT code, 4 runs (166 atoms): 643 to 992 s each on 16 vCPUs (AMD EPYC)."]}